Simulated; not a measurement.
{"formula": "Ba3SiS5", "space_group": "Pnma", "property": "lattice thermal conductivity", "of": {"temperature_K": 600}, "method": {"name": "the phonons' Boltzmann equation with three-phonon, four-phonon and isotope scattering, and wave-like tunnelling between branches, on forces from r²SCAN+rVV10", "program": "The DFT code, phono3py 4.13 and FourPhonon 1.3, with our own scripts for the force constants", "known_error": "In our test of r²SCAN near 300 K on 7 crystals with such strongly damped phonons, it was typically a factor of 1.4 from the measured value, and mostly too low."}, "notes": ["The conductivity is a mean over directions, for the perfect lattice as it is at 0 K, whether or not that survives to this temperature.", "The force constants were fitted to the forces in 40 randomly displaced supercells, with Born charges found by perturbation theory with r²SCAN.", "The strongest bonds set the cubic forces' share, which says little of a loosely held atom.", "The carriers' medians are weighted by the heat that each mode carries, and that of the free path needn't be the product of the other two. These medians follow whichever modes still carry the heat, so more scattering can raise them.", "Branches are counted from the lowest at each wavevector.", "The phonons' mesh has 125 wavevectors, and a listed mode's share of the heat is that of all its equivalent wavevectors together. The modes nearest Γ also stand for the longer waves that the mesh misses, so their shares, and those of the lowest frequencies, depend on the mesh.", "Tunnelling between branches is in the conductivity, and is left out of the shares of the heat and of the medians.", "The grains' walls are taken to scatter every phonon. The values by axis within one grain have the bulk crystal's tunnelling.", "An element's sites are numbered in the order in which the structure lists them.", "Wavevectors q are in the reciprocal axes of the conventional cell.", "The remaining notes are on the crystal's structure and ground state.", "The gap in r²SCAN+rVV10 is typically 20 to 30% too narrow, by our tests."], "caution": "Some of these results are doubtful; see the notes after them.", "values": {"conductivity_W_per_m_K": 0.66, "conductivity_by_axis_W_per_m_K": {"a": 0.6, "b": 0.71, "c": 0.66}, "isotopically_pure_conductivity_W_per_m_K": 0.66, "conductivity_in_100_nm_grains_W_per_m_K": 0.58, "conductivity_by_axis_within_one_100_nm_grain_W_per_m_K": {"a": 0.52, "b": 0.64, "c": 0.58}, "frequency_below_which_heat_is_carried_in_100_nm_grains_cm-1": {"50%": 36, "90%": 96}, "percent_of_heat_by_the_lowest_three_branches_in_100_nm_grains": 72, "lattice_thermal_diffusivity_mm2_per_s": 0.44, "isochoric_heat_capacity_MJ_per_m3_K": 1.5, "heat_carriers": {"median_free_path_nm": 15, "median_speed_km_per_s": 2.2, "median_lifetime_ps": 6.3, "percent_of_heat_capacity_that_carries_half_the_heat": 0.43}, "frequency_below_which_heat_is_carried_cm-1": {"50%": 33, "90%": 87}, "percent_of_heat_by_frequency_cm-1": {"0 to 40": 70, "40 to 60": 13, "60 to 80": 5, "80 to 100": 5, "100 to 120": 2, "120 to 140": 1, "140 to 160": 1, "over 160": 5}, "percent_of_heat_by_branch": {"1": 25, "2": 25, "3": 27, "4": 3, "5": 2, "6": 0, "7 to 108": 18}, "modes_that_carry_the_most_heat": [{"branch": 3, "at": "q = (0, 1/5, 0)", "equivalent_wavevectors": 2, "frequency_cm-1": 34, "speed_km_per_s": 4.4, "lifetime_ps": 10, "percent_of_heat": 5.8}, {"branch": 3, "at": "q = (0, 0, 1/5)", "equivalent_wavevectors": 2, "frequency_cm-1": 32, "speed_km_per_s": 3.8, "lifetime_ps": 12, "percent_of_heat": 5.8}, {"branch": 3, "at": "q = (1/5, 0, 0)", "equivalent_wavevectors": 2, "frequency_cm-1": 23, "speed_km_per_s": 4.1, "lifetime_ps": 14, "percent_of_heat": 4.8}, {"branch": 3, "at": "q = (1/5, 0, 1/5)", "equivalent_wavevectors": 4, "frequency_cm-1": 38, "speed_km_per_s": 3.5, "lifetime_ps": 6.3, "percent_of_heat": 3.9}, {"branch": 3, "at": "q = (1/5, 1/5, 0)", "equivalent_wavevectors": 4, "frequency_cm-1": 39, "speed_km_per_s": 3.8, "lifetime_ps": 4.5, "percent_of_heat": 3.1}, {"branch": 2, "at": "q = (1/5, 0, 1/5)", "equivalent_wavevectors": 4, "frequency_cm-1": 23, "speed_km_per_s": 2.3, "lifetime_ps": 11, "percent_of_heat": 3.0}, {"branch": 2, "at": "q = (0, 1/5, 1/5)", "equivalent_wavevectors": 4, "frequency_cm-1": 26, "speed_km_per_s": 2.2, "lifetime_ps": 12, "percent_of_heat": 3.0}, {"branch": 1, "at": "q = (1/5, 1/5, 1/5)", "equivalent_wavevectors": 8, "frequency_cm-1": 28, "speed_km_per_s": 2.2, "lifetime_ps": 6.8, "percent_of_heat": 2.8}], "heat_capacity_weighted_anharmonic_linewidth_percent_of_frequency": 6.6, "cubic_forces_at_classical_thermal_displacements_percent_of_harmonic": 26, "four_phonon_percent_of_heat_carrying_phonons_scattering": 14, "tunnelling_percent_of_conductivity": 32}, "structure": {"cell": {"a": 11.941, "b": 9.478, "c": 8.545}, "sites": [["Ba", "4c", 0.0225, 0.25, 0.1128], ["Ba", "8d", 0.1815, 0.0193, 0.5763], ["Si", "4c", 0.4024, 0.25, 0.8062], ["S", "4c", 0.2266, 0.25, 0.8497], ["S", "4c", 0.2664, 0.25, 0.3178], ["S", "4c", 0.4946, 0.25, 0.0161], ["S", "8d", 0.0554, 0.5644, 0.1851]], "relaxed_in": "r²SCAN+rVV10", "starting_structure": "a measured one from the Crystallography Open Database"}, "ground_state": {"method": "r²SCAN+rVV10", "program": "dft", "energy_above_hull_meV_per_atom": 0, "magnetic_order": "none"}, "notes_on_the_results": {"notes": ["The conductivity would be 12% higher without four-phonon scattering, and unchanged in the relaxation-time approximation.", "Our own correction for the longest sound waves, which phono3py's mesh samples poorly, gives 14% of the conductivity.", "Tunnelling isn't calculated again for the mean values without four-phonon scattering, with one isotope of each element and in grains, but is held at 0.21 W/(m K).", "By the fitted force constants, the lowest optical mode at Γ is 47 cm⁻¹, moving the atoms mostly along c, with 91% of its kinetic energy on Ba (90% on Ba2); and the lowest mode of the waves that double the cell, at q = (1/2, 0, 0), is 30 cm⁻¹, moving the atoms mostly along c, with 74% of its kinetic energy on Ba (54% on Ba2 and 21% on Ba1) and 22% on S. Under 40 cm⁻¹ the fit can be off by tens of cm⁻¹, and can hide a weak instability.", "At 600 K its phonons are strongly damped. Heat then also shifts their frequencies, which is left out, and can change the value by a third or more.", "A separate calculation of its harmonic spectrum, by frozen waves, found no imaginary mode at its own wavevectors."]}, "run_times": {"this_property": ["Drawing of randomly displaced supercells: 3 s on 4 vCPUs (AMD EPYC).", "r²SCAN+rVV10 single point, 44 runs: from 25 s (144 atoms, 2 k-points) to 3.0 min (180 atoms, 2×2×2 k-mesh) on 16 vCPUs, summing to 35 min.", "r²SCAN DFPT permittivity and Born charges with their ground state (36 atoms, 12 k-points, further k-points of its own for the field's response): 47 s on 16 vCPUs (AMD EPYC).", "phono3py and FourPhonon, phonon Boltzmann transport with three-phonon scattering and randomly sampled four-phonon processes, after a fit of force constants to given forces (36 atoms, 125 three-phonon q-points): 4.2 min on 16 vCPUs (AMD EPYC).", "Together these used 11 vCPU-hours."]}}